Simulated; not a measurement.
{"formula": "KMnNpTe3", "space_group": "P2_1/m", "property": "electric field gradients and quadrupole couplings", "method": {"name": "r²SCAN+rVV10", "program": "dft", "known_error": "In our tests on 74 crystals, none a known magnet or with a U, 83 quadrupole couplings lay typically 10% from the measured ones, but small ones can be far off, and in four salts with nearly degenerate d orbitals Fe's Mössbauer splittings were mostly 1.6 to 3 times too large."}, "notes": ["The gradients are for atoms at rest. Vzz is the tensor's principal value of largest size. A coupling is the size of eQVzz/h, for the isotope's tabulated quadrupole moment Q (Stone, IAEA, INDC(NDS)-0833, 2021). A site's number counts its element's sites in the structure's order.", "Spin–orbit coupling is left out, which can move the gradients at and beside Np and Te. In our tests it moved some heavy elements' by next to nothing, and Bi's in Bi₂Se₃ by over half.", "The gradients are those of the magnetic state, whose order, uneven filling of the orbitals or slight distortion can give a site a gradient or an asymmetry that the structure's symmetry forbids. Where it makes a site's atoms differ, the largest is given. An NQR line leaves out the hyperfine field of that order, which would split it.", "The remaining notes are on the crystal's structure and ground state.", "A partly filled 5f shell has several states in r²SCAN, and a calculation can end in one that is up to 0.1 eV per atom above the lowest, with another gap and another ranking of the magnetic orders.", "The ground state's moments on neptunium are the spins alone, without the orbital moments that spin–orbit coupling brings. The real moments on neptunium, and their order, may be quite different, or they may vanish.", "With moments on an open 5f shell, the gap in r²SCAN+rVV10 was typically one to two thirds of HSE06's in our tests, both without spin–orbit coupling, which may narrow them.", "r²SCAN+rVV10 can choose the wrong magnetic order, or give one to a crystal that really has none."], "values": {"sites": {"K": {"Vzz_1e21_V_per_m2": 0.72, "asymmetry": 0.36, "isotope": "39K", "quadrupole_coupling_size_MHz": 1.04, "highest_NQR_line_MHz": 0.534}, "Mn": {"Vzz_1e21_V_per_m2": -1.77, "asymmetry": 0.46, "Vzz_axis": "at 20° to its shortest bond (to Te)", "isotope": "55Mn", "quadrupole_coupling_size_MHz": 14.1, "highest_NQR_line_MHz": 4.07}, "Np": {"Vzz_1e21_V_per_m2": null}, "Te1": {"Vzz_1e21_V_per_m2": 10.5, "asymmetry": 0.0}, "Te2": {"Vzz_1e21_V_per_m2": 2.35, "asymmetry": 0.78}, "Te3": {"Vzz_1e21_V_per_m2": -9.02, "asymmetry": 0.35}}}, "structure": {"cell": {"a": 9.576, "b": 4.49, "c": 10.215, "beta": 105.27}, "sites": [["K", "2e", 0.1988, 0.25, 0.2345], ["Mn", "2e", 0.0791, 0.25, 0.5987], ["Np", "2e", 0.6722, 0.25, 0.1434], ["Te", "2e", 0.1001, 0.25, 0.8655], ["Te", "2e", 0.5458, 0.25, 0.8286], ["Te", "2e", 0.7904, 0.25, 0.4729]], "relaxed_in": "r²SCAN+rVV10", "starting_structure": "a calculated one from the Alexandria database"}, "ground_state": {"method": "r²SCAN+rVV10", "program": "dft", "energy_above_hull_meV_per_atom": 14, "magnetic_order": "antiferromagnetic"}, "notes_on_the_results": {"notes": ["In 10²¹ V/m², Vzz comes out as +9.23 (asymmetry 0.34) at Np. That isn't given as a value, since the f shell may be partly filled, and this calculation can't be relied on for which of its orbitals are filled.", "By Löwdin's projections, Mn's d orbitals hold 5.45 electrons, and dxy + dx²−y² − (dxz + dyz)/2 − dz² is −0.03, with z along the axis of Vzz. These counts move charge from anions to cations, so they compare only between sites with like neighbours, and to about 0.03 electron. A positive imbalance makes Vzz more positive, but uneven p orbitals, which aren't counted, often outweigh it."]}, "run_times": {"this_property": ["r²SCAN+rVV10 single point with electric field gradients (24 atoms, 40 k-points, spin-polarised): 9.2 min on 16 vCPUs (Intel Xeon).", "r²SCAN+rVV10 single point (24 atoms, 40 k-points, spin-polarised): 12 min on 16 vCPUs (Intel Xeon).", "Together these used 5.6 vCPU-hours."]}}